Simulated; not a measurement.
{"formula": "VSe2O6", "space_group": "P4cc", "property": "Bader charges", "method": {"name": "r²SCAN+U (U = 1 eV on V), with Bader's analysis of the density", "program": "our DFT code", "known_error": "In our tests on over 100 crystals, our DFT code's and VASP's mean charges of an element differed by 0.01 e in the median, and by about 0.3 e at most, in perchlorates, where our DFT code's match a calculation with all the electrons."}, "notes": ["Sites are numbered by element in the order of the structure's list, and are given only where an element's atoms differ by 0.05 e or more.", "A Bader charge is not an oxidation state: in a salt it's usually smaller, and in an alloy it also counts how the atoms share the space.", "Our own script averages the atoms' charges, and gives any maximum of the density on a bond between two like atoms of a non-metal or metalloid to those atoms.", "The remaining notes are on the crystal's structure and ground state.", "A real form can lie above another if it is made at high pressure or temperature. DFT can also misrank two forms, as r²SCAN puts rutile above anatase, and hcp Co above bcc.", "r²SCAN+U can choose the wrong magnetic order, or give one to a crystal that really has none.", "A U can give moments to a compound with one d electron that really has none, as it does the metal SrVO₃, and VO₂, whose ions really pair."], "caution": "The crystal's structure or ground state is in some doubt; see the notes after the results.", "structure": {"cell": {"a": 11.269, "c": 7.845}, "sites": [["V", "2a", 0, 0, 0], ["V", "2b", 0.5, 0.5, 0.2477], ["V", "4c", 0, 0.5, 0.074], ["Se", "8d", 0.1021, 0.2406, 0.1716], ["Se", "8d", 0.2825, 0.3679, 0.5679], ["O", "2a", 0, 0, 0.2921], ["O", "2b", 0.5, 0.5, 0.4562], ["O", "4c", 0, 0.5, 0.2789], ["O", "8d", 0.0926, 0.3512, 0.0296], ["O", "8d", 0.1216, 0.1228, 0.5423], ["O", "8d", 0.1446, 0.4049, 0.5211], ["O", "8d", 0.2546, 0.2548, 0.7335], ["O", "8d", 0.3277, 0.4748, 0.7057]], "relaxed_in": "r²SCAN+U (U = 1 eV on V)", "starting_structure": "a calculated one from the Materials Project"}, "values": {"mean_charges_e": {"V": 2.19, "Se": 2.12, "O": -1.07}, "charges_of_unlike_sites_e": {"O1": -0.98, "O2": -0.98, "O3": -0.88, "O4": -1.11, "O5": -1.13, "O6": -1.13, "O7": -1.03, "O8": -1.11}, "mean_basin_volumes_Å3": {"V": 7.3, "Se": 14.8, "O": 14.6}}, "ground_state": {"method": "r²SCAN+U", "program": "our DFT code", "energy_above_hull_meV_per_atom": 15, "magnetic_order": "ferrimagnetic", "kind_of_order_is_decided_in_this_method": false}, "notes_on_the_results": {"notes": ["The remaining notes are on the crystal's structure and ground state.", "The crystal lies 15 meV per atom above another structure of this formula, one built by analogy with a form of MnSe₂O₆, in space group P2_1/c.", "The magnetic order is undecided, since the lowest states are too close to rank with confidence.", "The gap depends on the order: in r²SCAN+U and on the same k-points, another state, with opposed spins and no net moment, has a gap that is 0.20 eV wider."]}, "run_times": {"this_property": ["Our DFT code, r²SCAN+U single point with Bader charges (72 atoms, 54 k-points, spin-polarised): 6.0 min on 16 vCPUs (AMD EPYC)."]}}